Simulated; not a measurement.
{"formula": "Na2(H6TeO6)(SO4)", "space_group": "Cc", "property": "electric field gradients and quadrupole couplings", "method": {"name": "r²SCAN", "program": "dft", "known_error": "In our tests on 74 crystals, 83 quadrupole couplings of various elements lay typically 10% from the measured ones, and within 25% four times in five, though small ones can be far off."}, "notes": ["The gradients are for atoms at rest. Vzz is the tensor's principal value of largest size. A coupling is the size of eQVzz/h, for the isotope's tabulated quadrupole moment Q (Stone, IAEA, INDC(NDS)-0833, 2021). A site's number counts its element's sites in the structure's order.", "Spin–orbit coupling is left out, which can move the gradients at and beside Te. In our tests it moved some heavy elements' by next to nothing, and Bi's in Bi₂Se₃ by over half.", "Our tests had no ²H. Where water or a CH₃, NH₃ or NH₄ group turns, a measured coupling is an average, and can be far smaller.", "The remaining notes are on the crystal's structure and ground state.", "The gap in r²SCAN is typically 20 to 30% too narrow, by our tests."], "caution": "Some of these results are doubtful; see the notes after them.", "structure": {"cell": {"a": 5.451, "b": 10.234, "c": 15.249, "beta": 94.36}, "sites": [["Na", "4a", 0, 0.0781, 0], ["Na", "4a", 0.1205, 0.243, 0.1905], ["H", "4a", 0.0002, 0.2925, 0.3793], ["H", "4a", 0.1209, 0.0378, 0.6952], ["H", "4a", 0.1289, 0.2675, 0.8046], ["H", "4a", 0.1412, 0.4534, 0.6675], ["H", "4a", 0.2833, 0.1152, 0.435], ["H", "4a", 0.4053, 0.4949, 0.8241], ["Te", "4a", 0.4607, 0.0074, 0.3094], ["S", "4a", 0.0741, 0.2446, 0.5619], ["O", "4a", 0.0824, 0.1073, 0.5914], ["O", "4a", 0.0966, 0.4671, 0.2003], ["O", "4a", 0.1339, 0.0169, 0.2491], ["O", "4a", 0.1578, 0.2517, 0.4705], ["O", "4a", 0.2531, 0.3249, 0.6179], ["O", "4a", 0.2846, 0.4913, 0.8692], ["O", "4a", 0.3251, 0.2019, 0.0644], ["O", "4a", 0.3208, 0.0234, 0.4193], ["O", "4a", 0.4226, 0.18, 0.8207], ["O", "4a", 0.4649, 0.1944, 0.2915]], "relaxed_in": "r²SCAN", "starting_structure": "a calculated one from the Materials Project"}, "values": {"sites": {"Na1": {"Vzz_1e21_V_per_m2": 0.6, "asymmetry": 0.63, "Vzz_axis": "at 68° to its shortest bond (to O)", "isotope": "23Na", "quadrupole_coupling_size_MHz": 1.5, "highest_NQR_line_MHz": 0.799}, "Na2": {"Vzz_1e21_V_per_m2": 0.26, "asymmetry": 0.72, "Vzz_axis": "at 52° to its shortest bond (to O)", "isotope": "23Na", "quadrupole_coupling_size_MHz": 0.655, "highest_NQR_line_MHz": 0.354}, "H1": {"Vzz_1e21_V_per_m2": 2.79, "asymmetry": 0.13, "isotope": "2H", "quadrupole_coupling_size_MHz": 0.193, "highest_NQR_line_MHz": 0.151}, "H2": {"Vzz_1e21_V_per_m2": 3.05, "asymmetry": 0.1, "isotope": "2H", "quadrupole_coupling_size_MHz": 0.21, "highest_NQR_line_MHz": 0.163}, "H3": {"Vzz_1e21_V_per_m2": 3.43, "asymmetry": 0.11, "isotope": "2H", "quadrupole_coupling_size_MHz": 0.237, "highest_NQR_line_MHz": 0.184}, "H4": {"Vzz_1e21_V_per_m2": 2.91, "asymmetry": 0.12, "isotope": "2H", "quadrupole_coupling_size_MHz": 0.201, "highest_NQR_line_MHz": 0.157}, "H5": {"Vzz_1e21_V_per_m2": 2.97, "asymmetry": 0.13, "isotope": "2H", "quadrupole_coupling_size_MHz": 0.205, "highest_NQR_line_MHz": 0.161}, "H6": {"Vzz_1e21_V_per_m2": 3.19, "asymmetry": 0.13, "isotope": "2H", "quadrupole_coupling_size_MHz": 0.221, "highest_NQR_line_MHz": 0.173}, "Te": {"Vzz_1e21_V_per_m2": -4.84, "asymmetry": 0.63}, "S": {"Vzz_1e21_V_per_m2": 1.2, "asymmetry": 0.82, "isotope": "33S", "quadrupole_coupling_size_MHz": 2.01, "highest_NQR_line_MHz": 1.11}, "O1": {"Vzz_1e21_V_per_m2": 13.6, "asymmetry": 0.18, "isotope": "17O", "quadrupole_coupling_size_MHz": 8.44, "highest_NQR_line_MHz": 2.52}, "O2": {"Vzz_1e21_V_per_m2": -12.6, "asymmetry": 0.91, "isotope": "17O", "quadrupole_coupling_size_MHz": 7.81, "highest_NQR_line_MHz": 2.1}, "O3": {"Vzz_1e21_V_per_m2": -12.0, "asymmetry": 0.9, "isotope": "17O", "quadrupole_coupling_size_MHz": 7.4, "highest_NQR_line_MHz": 1.99}, "O4": {"Vzz_1e21_V_per_m2": 13.8, "asymmetry": 0.12, "isotope": "17O", "quadrupole_coupling_size_MHz": 8.55, "highest_NQR_line_MHz": 2.56}, "O5": {"Vzz_1e21_V_per_m2": 13.7, "asymmetry": 0.1, "isotope": "17O", "quadrupole_coupling_size_MHz": 8.45, "highest_NQR_line_MHz": 2.53}, "O6": {"Vzz_1e21_V_per_m2": -12.4, "asymmetry": 0.88, "isotope": "17O", "quadrupole_coupling_size_MHz": 7.7, "highest_NQR_line_MHz": 2.08}, "O7": {"Vzz_1e21_V_per_m2": 13.5, "asymmetry": 0.12, "isotope": "17O", "quadrupole_coupling_size_MHz": 8.36, "highest_NQR_line_MHz": 2.5}, "O8": {"Vzz_1e21_V_per_m2": -12.7, "asymmetry": 0.96, "isotope": "17O", "quadrupole_coupling_size_MHz": 7.84, "highest_NQR_line_MHz": 2.09}, "O9": {"Vzz_1e21_V_per_m2": -12.3, "asymmetry": 0.79, "isotope": "17O", "quadrupole_coupling_size_MHz": 7.61, "highest_NQR_line_MHz": 2.08}, "O10": {"Vzz_1e21_V_per_m2": -12.7, "asymmetry": 0.93, "isotope": "17O", "quadrupole_coupling_size_MHz": 7.85, "highest_NQR_line_MHz": 2.1}}}, "ground_state": {"method": "r²SCAN", "program": "dft", "energy_above_hull_meV_per_atom": 0, "magnetic_order": "none"}, "notes_on_the_results": {"notes": ["Where the asymmetry is near 1, Vzz's sign and axis say little."]}, "run_times": {"this_property": ["r²SCAN single point with electric field gradients (40 atoms, 96 k-points): 22 s on 16 vCPUs (Intel Xeon)."]}}